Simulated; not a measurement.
{"formula": "Rh", "space_group": "Fm-3m", "property": "dilute substitutional solute", "of": {"solute": "As"}, "method": {"name": "r²SCAN supercell, relaxed in a fixed cell and corrected for its strain", "program": "dft", "known_error": "In pure non-magnetic metals, plain r²SCAN missed 22 measured heats of solution by 0.13 eV on average and up to 0.5, 32 changes of volume by 0.6 Å³ and up to 3.8, with transition metals' the worst, and 18 bindings with a vacancy by 0.07 eV and up to 0.2, and all three heats at saturation were 0.3 to 0.7 eV too high."}, "notes": ["One atom of As took the place of one of Rh in a supercell of 48 atoms that repeats every 9.3 Å, and the atoms were relaxed in the fixed cell.", "No site between the atoms was calculated. Each relaxation kept its starting symmetry, so a lower form with less would have been missed. Zero-point motion and the entropy of vibrations are left out."], "structure": {"cell": {"a": 3.8}, "sites": [["Rh", "4a", 0, 0, 0]], "relaxed_in": "r²SCAN", "starting_structure": "a measured one from the Crystallography Open Database"}, "values": {"replaces": "Rh", "heat_of_solution_from_its_element_eV": -0.27, "heat_of_solution_at_saturation_eV": 1.3, "change_of_volume_Å3_per_solute_atom": 0.9, "strongest_binding_with_a_neighbouring_vacancy_eV": 0.29}, "ground_state": {"method": "r²SCAN", "program": "dft", "energy_above_hull_meV_per_atom": 0, "magnetic_order": "none"}, "notes_on_the_results": {"notes": ["Its heat of solution is −0.27 eV, counted from black As (space group Cmce, not its usual form), so dissolving it gives off heat. At saturation the heat is 1.30 eV, with a chemical potential, counted from the element at 0 K, of −1.58 eV for As, in equilibrium with solid Rh₂As from the Materials Project. The higher that is, the less dissolves.", "Relaxing moves the nearest atoms: 12 Rh by under 0.01 Å on average. By the cell's stress and the host's bulk modulus, each atom of As would swell the crystal by 0.9 Å³, or 7% of a mean atom's volume. No moment was put on the solute.", "Its binding energy with a vacancy of Rh at 2.69 Å is 0.29 eV, so they attract. There the As moves 0.15 Å towards the empty site. That is counted from the solute and the vacancy in cells of their own, with every cell corrected for its strain."]}, "run_times": {"this_property": ["Choice of a supercell: 4 s on 16 vCPUs (AMD EPYC).", "r²SCAN single point, 3 runs (1 atom, 12,096 k-points): 37 to 44 s each on 4 vCPUs (AMD EPYC), summing to 2.0 min.", "r²SCAN single point, 6 runs: from 57 s (47 atoms, 3×3×3 k-mesh, spin-polarised) to 5.9 min (47 atoms, 252 k-points) on 16 vCPUs (AMD EPYC), summing to 16 min.", "r²SCAN relaxation in a fixed cell, 6 runs (3×3×3 k-mesh): from 27 s (48 atoms, 4 steps) to 81 s (47 atoms, 5 steps) on 16 vCPUs (AMD EPYC), summing to 4.5 min.", "Together these used 5.7 vCPU-hours.", "Its runs, timed or not, include those on the perfect crystal, but not any shared ones behind its elements' energies and its competing phases."]}}